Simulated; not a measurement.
{"formula": "RhGa5", "space_group": "Cmcm", "property": "optical response and colour of a metal", "method": {"name": "r²SCAN", "program": "dft", "known_error": "In our tests on 21 metals, its reflectance near 633 nm missed the measured one by 4 percentage points in the median, but by 19 to 28 in copper, TiN and AuAl₂, and in an earlier test by 38 in VN."}, "notes": ["The spectrum is that of independent particles, without local fields or spin–orbit coupling. The free electrons' damping isn't calculated, but taken as 0.1 eV. The transitions between bands are smeared by 0.1 eV, and their lifetimes, which would smooth peaks and dips, are left out.", "A reflectance is a flat surface's at normal incidence, and the colour is that of its mirror reflection in daylight. They and ε are means over polarisations. The film is free-standing and has that mean ε, and the sunlight is AM1.5G. The sphere is far smaller than the wavelength, and a value for a range is a mean over photon energy.", "The lowest plasmon is taken as the first energy at which ε₁ rises through zero with an ε₂ under 2, or under 5 if that zero is sharp. The strongest peak of energy loss can lie far higher. Over 8 eV ε₁ often grazes zero, so the plasmon can be many eV wide, and another zero could have counted. Its energy hasn't been tested against measurement."], "caution": "The crystal's structure or ground state is in some doubt; see the notes after the results.", "structure": {"cell": {"a": 3.836, "b": 8.743, "c": 12.274}, "sites": [["Rh", "4c", 0, 0.1429, 0.25], ["Ga", "4c", 0, 0.8542, 0.25], ["Ga", "8f", 0, 0.2793, 0.0687], ["Ga", "8f", 0, 0.4381, 0.6227]], "relaxed_in": "r²SCAN", "starting_structure": "a calculated one from the Alexandria database"}, "values": {"unscreened_plasma_energy_of_free_electrons_eV": 5.09, "least_unscreened_plasma_energy_over_polarisations_eV": 3.66, "polarisation_of_plasmon_and_onset": "along a", "lowest_plasmon_eV": 14.66, "interband_onset_eV": null, "reflectance_percent": {"450 nm": 59, "550 nm": 58, "633 nm": 59, "650 nm": 60}, "permittivity_at_633_nm": {"ε1": -1.2, "ε2": 26}, "interband_ε2": {"0.5 eV": 61, "0.75 eV": 39, "1 eV": 31, "1.25 eV": 30, "1.5 eV": 31, "2 eV": 25, "3 eV": 18, "5 eV": 8.6}, "plasmonic_quality_−ε1/ε2_at_633_nm": 0.05, "colour_CIELAB": {"L*": 81, "a*": -1, "b*": -1, "C*": 1}, "sunlight_absorbed_by_an_opaque_piece_percent": 37, "daylight_through_a_10_nm_film_percent": 16, "width_of_hyperbolic_range_eV": 0.0, "absorption_of_a_small_sphere_in_water_um2_per_um3": {"400 to 700 nm": 12, "700 to 1350 nm": 4.2}, "mean_interband_ε2_from_800_to_2500_nm": 36}, "ground_state": {"method": "r²SCAN", "program": "dft", "energy_above_hull_meV_per_atom": 40, "magnetic_order": "none"}, "notes_on_the_results": {"notes": ["The free electrons' plasma energy is 5.09 eV (6.0 along a, 3.7 along b and 5.4 along c). The plasmon is given for light polarised along a, where the crystal conducts best. With the transitions between bands, the lowest plasmon lies at 14.66 eV, where that polarisation's ε₁ rises through zero and ε₂, with the free electrons' part, is 0.41.", "For light polarised along a, the ε₂ of the transitions between bands is already over 1 at 0.3 eV, the lowest energy that is looked at, so no onset is given. A clear window, in which it stays under 1 just above the plasmon, is looked for only where the plasmon lies under 5 eV.", "At 633 nm, by axis, ε is −4.9 + 21i along a, 0.96 + 34i along b and 0.25 + 23i along c. Depending on the polarisation, it reflects 59% along a, 62% along b and 56% along c, a contrast of 6 points.", "The absorption of a small sphere of it in water has no strong, clear peak between 0.5 and 5 eV, but rises to 57 μm² per μm³ by 5 eV. The sphere's plasmon needs ε₁ near −3.5 and a small ε₂.", "From 0.61 eV to 2.38 eV, ε₁ is negative for one polarisation and positive for another. But to count as hyperbolic it has to be larger in size than ε₂ in both, and no such range is 0.05 eV wide. Within that stretch it comes nearest at 1.19 eV, where ε is −14 + 28i along a, 15 + 29i along b and −5.6 + 37i along c.", "The remaining notes are on the crystal's structure and ground state.", "Another structure of this formula, one from Alexandria in space group I4/mcm, lies 39 meV per atom below the crystal."]}, "run_times": {"this_property": ["r²SCAN single point with independent-particle optics (12 atoms, 324 k-points, 156 bands, k·p interpolation between the k-points): 5.6 min on 4 vCPUs (Intel Xeon)."]}}